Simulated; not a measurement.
{"formula": "YBO2Se", "space_group": "Cmc2_1", "property": "Seebeck coefficient against doping and temperature", "of": {"carriers": "electrons"}, "method": {"name": "Boltzmann equation at a constant relaxation time, on r²SCAN's bands with spin–orbit coupling", "program": "The DFT code and BoltzTraP2 26.3.1", "known_error": "In our only tests with gaps over 1 eV in r²SCAN, on three oxides and TiCoSb, whose gaps reach 2.2 eV, it fell short of all 14 measured coefficients, typically by a third. Our checks add no k-points between the lines that a note describes, so a value can occasionally be off by several times what they show, above all where many bands cross near an edge, as in a supercell."}, "notes": ["Each mass is that of one parabolic band with as many electrons and the same conductivity or Seebeck coefficient.", "The values without an axis are for grains of all orientations side by side.", "While one sign of carrier conducts, the coefficient depends on how the relaxation time changes with energy, and not on its length. The second set of values has scattering in proportion to the density of states, which in doped crystals missed measurements by more, nearly always falling short, and sometimes had the wrong sign.", "Doping only moves the Fermi level in the static crystal's bands, which is crude at 10²¹ per cm³. Phonon drag and polarons are left out, and whether the crystal can be so doped or so heated isn't calculated.", "The remaining notes are on the crystal's structure and ground state.", "The gap in r²SCAN is typically 20 to 30% too narrow, by our tests."], "caution": "Some of these results are doubtful; see the notes after them.", "values": {"net_doping_per_cm3": [1e+18, 1e+19, 1e+20, 1e+21], "seebeck_coefficient_microvolt_per_K": {"300 K": [-599, -401, -210, -66], "600 K": [-688, -489, -294, -119], "900 K": [-738, -540, -343, -157]}, "seebeck_coefficient_with_scattering_by_density_of_states_microvolt_per_K": {"300 K": [-556, -359, -170, -39], "600 K": [-641, -443, -248, -90], "900 K": [-695, -497, -302, -129]}, "seebeck_coefficient_by_axis_microvolt_per_K": {"a": {"300 K": [-614, -417, -224, -80], "600 K": [-709, -511, -315, -137], "900 K": [-761, -563, -366, -176]}, "b": {"300 K": [-579, -381, -189, -22], "600 K": [-642, -444, -246, -50], "900 K": [-672, -474, -275, -74]}, "c": {"300 K": [-591, -393, -202, -61], "600 K": [-676, -478, -282, -106], "900 K": [-720, -522, -324, -135]}}, "conductivity_over_relaxation_time_1e18_per_ohm_m_s": {"300 K": [0.022, 0.22, 2.2, 22], "600 K": [0.022, 0.22, 2.2, 21], "900 K": [0.022, 0.22, 2.1, 21]}, "conductivity_over_relaxation_time_by_axis_1e18_per_ohm_m_s": {"a": {"300 K": [0.031, 0.31, 3.3, 40], "600 K": [0.036, 0.36, 3.7, 41], "900 K": [0.039, 0.39, 4.0, 43]}, "b": {"300 K": [0.017, 0.17, 1.6, 10], "600 K": [0.013, 0.13, 1.2, 7.9], "900 K": [0.0098, 0.097, 0.94, 6.3]}, "c": {"300 K": [0.018, 0.18, 1.8, 16], "600 K": [0.017, 0.17, 1.7, 15], "900 K": [0.015, 0.15, 1.5, 14]}}, "fermi_level_above_the_conduction_band_bottom_eV": {"300 K": [-0.12, -0.05, 0.01, 0.16], "600 K": [-0.28, -0.16, -0.04, 0.14], "900 K": [-0.47, -0.29, -0.11, 0.12]}, "conductivity_mass_in_electron_masses": {"300 K": [1.3, 1.3, 1.3, 1.3], "600 K": [1.3, 1.3, 1.3, 1.3], "900 K": [1.3, 1.3, 1.3, 1.4]}, "seebeck_mass_in_electron_masses": {"300 K": [2.3, 2.3, 2.3, 2.3], "600 K": [2.2, 2.2, 2.2, 2.2], "900 K": [2.2, 2.2, 2.2, 2.2]}, "highest_power_factor_over_relaxation_time_1e10_W_per_m_K2_s": {"300 K": 11, "600 K": 31, "900 K": 51}, "doping_at_that_power_factor_per_cm3": {"300 K": 3e+20, "600 K": 7e+20, "900 K": 1e+21}, "seebeck_coefficient_at_that_power_factor_microvolt_per_K": {"300 K": -132, "600 K": -139, "900 K": -157}, "gap_of_these_bands_eV": 2.72}, "structure": {"cell": {"a": 5.635, "b": 16.49, "c": 4.18}, "sites": [["Y", "4a", 0, 0.1805, 0], ["B", "4a", 0, 0.0403, 0.4118], ["O", "4a", 0, 0.0315, 0.0808], ["O", "4a", 0, 0.116, 0.5155], ["Se", "4a", 0, 0.31, 0.5076]], "relaxed_in": "r²SCAN", "starting_structure": "a calculated one from the Open Quantum Materials Database"}, "ground_state": {"method": "r²SCAN", "program": "dft", "energy_above_hull_meV_per_atom": 0, "magnetic_order": "none"}, "notes_on_the_results": {"notes": ["The bands have a gap of 2.72 eV, against a gap of 2.77 eV without spin–orbit coupling.", "Within 0.3 eV of their bottom, the conduction bands have minima at the zone-boundary point k = (0, 0, 0.5) (one valley, shared by 2 bands). Here k is in the reciprocal axes of the conventional cell. Valleys with a barrier of under 15 meV between them count as one. Where two bands cross, the interpolation can make the crossing look like a valley.", "The sums count the calculated bands' states within 1.2 eV of the band edges, with BoltzTraP2's limit on the Fermi function's argument (fd._FD_XMAX) set to 60. For the second set, our script finds the mean squared velocity at each energy in bins of 0.005 meV, on up to eight randomly shifted k-meshes.", "BoltzTraP2 interpolated the bands from 544 k-points that symmetry leaves distinct, and misses further points near the edges by about 1 meV. The crystal's lattice planes lie up to 8.2 Å apart, so each k-point near a band edge was put on a line of 16 across the zone, at right angles to those planes. As a check, the sums were repeated with lines of half as many, and with a Fourier series that is smoother from one line to the next, each time with other random shifts. That changes the given tables of Seebeck coefficients and conductivities by 2% or less, with a coefficient's size taken as at least 86 μV/K and at most 500.", "The highest power factor is sought among the dopings of 10¹⁷ to 10²¹ per cm³ that give the coefficient the carriers' own sign, and leave the Fermi level within 0.5 eV of the gap. At 900 K it is still rising at one of those limits."]}, "run_times": {"this_property": ["r²SCAN+SOC single point with band energies, 3 runs (10 atoms, 48 k-points): from 23 s (bands at 48 k-points) to 43 s (bands at 144 k-points) on 16 vCPUs (AMD EPYC), summing to 95 s.", "r²SCAN+SOC single point with band energies, 2 runs (10 atoms, 48 k-points, bands at 152 k-points): 4.1 min each on 4 vCPUs (Intel Xeon).", "BoltzTraP2, band interpolation and Boltzmann transport, 3 runs (10 atoms, 14 bands): from 25 s (366 irreducible k-points) to 32 s (544 irreducible k-points) on 4 vCPUs (AMD EPYC), summing to 86 s.", "BoltzTraP2, band interpolation and search for valleys (10 atoms, 14 bands, 246 irreducible k-points): 3 s on 4 vCPUs (AMD EPYC).", "Together these used 64 vCPU-minutes."]}}